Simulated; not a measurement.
{"material": "amorphous Zr₃₇La₃₁Al₂₅Nb₇ oxide", "nominal_atomic_percent": {"Al": 9.07, "La": 11.25, "Nb": 2.54, "O": 63.7, "Zr": 13.43}, "how_its_cells_were_made": "The learned potential PET-MAD-S 1.6 cooled 6 melts of about 99 atoms (starting temperature 3800 to 4500 K) at 84 to 98 K/ps, with its pressure corrected to DFT's, to 45% of their starting temperature, and then to 300 K in a few ps. VASP, in r²SCAN+rVV10 without spin, then relaxed each glass's atoms and volume at 0 K. Springs kept the hot anions from pairing. So fast a quench leaves more disorder than a real glass has, and the composition may really crystallise or unmix.", "cell": "Number 4 of 6. One cell's values scatter about the glass's.", "atoms_in_the_cell": {"Al": 10, "La": 11, "Nb": 3, "O": 65, "Zr": 13}, "structure": {"method": "A learned potential's quench, last relaxed in r²SCAN+rVV10 by our DFT code.", "cubic_cell_side_angstrom": 11.148, "positions_angstrom": {"Al": [[7.72, 5.53, 8.62], [7.53, 4.36, 5.29], [4.84, 9.65, 10.81], [3.42, 7.76, 9.07], [3.79, 8.07, 2.21], [9.38, 2.92, 10.47], [1.38, 3.41, 0.13], [9.8, 6.2, 3.94], [10.09, 7.36, 6.67], [5.59, 5.84, 6.85]], "La": [[10.19, 9.27, 10.06], [4.41, 3.18, 5.15], [2.07, 10.78, 0.11], [7.61, 2.27, 7.92], [10.33, 0.83, 1.98], [10.83, 5.17, 8.8], [1.78, 5.07, 3.03], [4.38, 0.22, 7.89], [0.51, 8.82, 3.31], [7.05, 8.51, 8.06], [5.58, 5.84, 11.06]], "Nb": [[2.08, 5.89, 6.41], [9.9, 10.31, 5.87], [3.44, 3.8, 8.63]], "O": [[0.63, 1.97, 4.31], [7.41, 5.58, 1.84], [6.47, 8.22, 4.04], [3.53, 2.4, 7.46], [6.33, 1.42, 9.83], [0.6, 8.9, 0.74], [0.01, 3.13, 10.18], [9.29, 4.12, 0.78], [2.21, 6.8, 4.84], [2.17, 7.32, 2.16], [2.71, 7.41, 7.5], [8.89, 3.24, 5.66], [0.02, 8.08, 7.87], [8.53, 1.88, 0.48], [3.4, 6.52, 10.3], [7.04, 4.64, 7.03], [1.34, 10.93, 2.51], [10.72, 10.7, 7.75], [3.68, 1.05, 1.45], [6.2, 1.93, 6.1], [0.09, 2.83, 7.41], [5.06, 3.85, 9.53], [6.29, 1.35, 1.51], [8.58, 4.11, 9.3], [6.79, 3.32, 3.9], [0.64, 9.8, 5.61], [10.75, 6.76, 10.63], [4.86, 6.69, 2.14], [10.79, 4.76, 3.95], [4.13, 9.35, 3.36], [1.13, 2.4, 1.52], [4.89, 8.75, 9.3], [5.44, 7.57, 6.43], [3.95, 0.95, 4.09], [4.23, 0.05, 10.26], [5.78, 3.7, 0.86], [6.09, 10.2, 6.76], [3.4, 9.79, 6.48], [9.09, 10.34, 0.86], [8.21, 5.77, 4.47], [0.15, 5.73, 6.58], [1.97, 0.1, 8.45], [9.79, 10.47, 4.01], [10.4, 7.49, 4.93], [6.09, 6.26, 8.58], [2.82, 2.82, 10.35], [10.02, 6.93, 2.34], [1.99, 8.71, 9.62], [6.05, 10.0, 0.85], [0.06, 0.29, 10.53], [5.7, 5.31, 5.05], [1.99, 4.17, 5.51], [1.92, 4.91, 8.51], [3.24, 3.39, 3.17], [4.01, 5.03, 7.06], [7.91, 9.98, 9.61], [6.46, 11.02, 4.04], [8.77, 0.66, 6.22], [9.33, 1.57, 9.21], [3.62, 8.89, 0.67], [8.93, 8.86, 6.51], [8.92, 6.51, 7.75], [7.88, 6.53, 10.35], [8.69, 1.96, 3.08], [1.47, 5.1, 0.62]], "Zr": [[1.52, 9.47, 7.44], [9.14, 6.08, 0.74], [0.15, 1.25, 8.7], [4.9, 2.09, 11.12], [2.28, 1.54, 3.08], [5.09, 11.12, 2.62], [7.61, 1.38, 4.69], [7.53, 3.21, 1.88], [6.4, 6.43, 3.5], [1.59, 7.21, 0.15], [7.55, 0.06, 0.02], [11.01, 3.37, 5.47], [5.13, 9.21, 5.34]]}}, "density": {"method": "The volume that VASP's r²SCAN+rVV10 gave after the learned potential's quench.", "known_error": "It was 4% from the measured density (root mean square) in 45 oxide glasses and dense films.", "g_per_cm3": 5.16}, "thermal_conductivity": {"method": "Calculated by the harmonic theory of Allen and Feldman, in r²SCAN+rVV10 without spin, by our plane-wave PAW DFT code. That relaxed the cell's atoms again at its volume, to 0.003 eV/Å, and found its force constants by perturbation theory, at 500 eV and Γ. They were interpolated to 4×4×4 wavevectors, with the long-ranged forces of the Born charges. A mode's diffusivity sums its couplings to the others by the heat flux, and we gave that sum's delta function a Gaussian's standard deviation of 1.1 meV, which is four spacings of the lower half of the modes. The modes have Bose–Einstein statistics, and the structure is frozen at every temperature. Anharmonicity, the long free paths of sound waves, any electrons' heat and a film's interfaces are left out.", "known_error": "It usually reads low, and it failed its check on films. For about 55 bulk oxide glasses at room temperature, it gave a median 0.8 of the measured value, and 0.65 to 1.1 for eight in ten. About a quarter of those were measured as diffusivities, which we multiplied by our own heat capacities. For 19 oxide and nitride films the median was 0.8 too, but that range was 0.5 to 1.6, and it predicted the changes between one laboratory's films no better than assuming none. In–Zn and In–Ga–Zn oxides read 0.45 to 0.75, and no oxide of Hf or Zr could be checked. Other temperatures are nearly unchecked, and the cold values can be much lower still, as Si₃N₄'s was at 100 K.", "at_300_k_w_per_m_k": 0.832, "along_x_y_and_z_at_300_k_w_per_m_k": [0.839, 0.798, 0.859], "by_temperature_w_per_m_k": {"100 K": 0.392, "150 K": 0.559, "200 K": 0.681, "250 K": 0.769, "300 K": 0.832, "400 K": 0.91, "500 K": 0.954, "600 K": 0.98}}, "dielectric_response": {"method": "Perturbation theory in r²SCAN+rVV10 by our DFT code, on a shifted 2×2×2 mesh, with the ions' part from the harmonic modes at Γ. One soft mode can dominate that part in a cell.", "known_error": "These weren't themselves checked against measurements. In 356 oxide cells both constants were a median 2% above those of a method in VASP, whose static constant erred by about 25% against measured oxides. That one was 1.6 to 1.8 times too high for five of nine films with much La or Zr, and only 0.4 to 0.6 of the four highest measured constants, those of Nb₂O₅, SrTa₂O₆, LaLuO₃ and a bismuth borate.", "electronic_dielectric_constant": 4.03, "static_dielectric_constant": 18.1, "mean_born_charges_e": {"Al": 2.88, "La": 4.21, "Nb": 5.21, "O": -2.37, "Zr": 4.89}}, "run_times": ["r²SCAN+rVV10 relaxation, perturbation theory with a field and Allen–Feldman sums in our DFT code (102 atoms): 594 s on 16 vCPUs (AMD EPYC)."]}